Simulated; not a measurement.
{"formula": "IrPtZn6", "space_group": "Pmm2", "property": "Bader charges", "method": {"name": "r²SCAN, with Bader's analysis of the density", "program": "our DFT code", "known_error": "In our tests on over 100 crystals, our DFT code's and VASP's mean charges of an element differed by 0.01 e in the median, and by about 0.3 e at most, in perchlorates, where our DFT code's match a calculation with all the electrons."}, "notes": ["A Bader charge is not an oxidation state: in a salt it's usually smaller, and in an alloy it also counts how the atoms share the space.", "Our own script averages the atoms' charges, and gives any maximum of the density on a bond between two like atoms of a non-metal or metalloid to those atoms.", "Electrons between the atoms, as in an electride, count as an atom's unless the density has a maximum there.", "The values leave out spin–orbit coupling."], "structure": {"cell": {"a": 4.319, "b": 5.314, "c": 4.834}, "sites": [["Ir", "1a", 0, 0, 0], ["Pt", "1d", 0.5, 0.5, 0.3497], ["Zn", "1b", 0, 0.5, 0.0337], ["Zn", "1c", 0.5, 0, 0.3049], ["Zn", "2g", 0, 0.2404, 0.5128], ["Zn", "2h", 0.5, 0.2534, 0.8363]], "relaxed_in": "r²SCAN", "starting_structure": "a calculated one from the Open Quantum Materials Database"}, "values": {"mean_charges_e": {"Ir": -1.15, "Pt": -1.11, "Zn": 0.38}, "mean_basin_volumes_Å3": {"Ir": 20.2, "Pt": 20.3, "Zn": 11.7}}, "ground_state": {"method": "r²SCAN", "program": "our DFT code", "energy_above_hull_meV_per_atom": 14, "magnetic_order": "none"}, "run_times": {"this_property": ["Our DFT code, r²SCAN single point with Bader charges (8 atoms, 784 k-points): 52 s on 4 vCPUs (AMD EPYC)."]}}